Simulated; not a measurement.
{"formula": "KH3P2O6", "space_group": "P2_1/c", "property": "orbital make-up of the electronic states", "method": {"name": "r²SCAN, with Löwdin's projections of the states", "program": "our DFT code", "known_error": "In our tests on 61 crystals, our DFT code and VASP agreed within 0.05 eV on a centre and 1 point on a share nine times in ten, but another choice of orbitals often changes a share by 10 to 60% of itself, and typically moves a centre by 0.1 eV, or by 0.3 for an early metal's d and 0.7 for a metal's p."}, "notes": ["Our DFT code projects the states on free atoms' orbitals, made orthogonal by Löwdin's method, and our own script averages over energy, so counts and shares are approximate.", "A shell's centre is the mean energy of the middle 80% of its filled states, over all its element's atoms, and its marks are the means around their 10% and 90% points. Its count includes its share of the bonds, so a formally empty shell has one too.", "What a shell has below the lowest energy that is counted, as in the 2s bands of N, O and F, is left out, so its count can be short.", "Energies are from the valence-band top, and states are counted down to −12 eV, or −17 for K 3p. A shell may have gaps between its marks, so its centre is a mean and needn't be a level. Weight in a distant band can pull a mark far out, and the centre too.", "The shares of the highest filled and the lowest empty state are means over any states that are degenerate with them. Those within 0.3 eV can differ, since a flatter band nearby can outweigh that state.", "The remaining notes are on the crystal's structure and ground state.", "The gap in r²SCAN is typically 20 to 30% too narrow, by our tests."], "caution": "Some of these results are doubtful; see the notes after them.", "structure": {"cell": {"a": 7.022, "b": 11.076, "c": 10.256, "beta": 130.17}, "sites": [["K", "4e", 0.0786, 0.2449, 0.0048], ["H", "4e", 0.0682, 0.5763, 0.3439], ["H", "4e", 0.3361, 0.5106, 0.1673], ["H", "4e", 0.3634, 0.7166, 0.8876], ["P", "4e", 0.31, 0.5284, 0.9416], ["P", "4e", 0.4765, 0.585, 0.5422], ["O", "4e", 0.138, 0.0767, 0.3473], ["O", "4e", 0.2, 0.5811, 0.4736], ["O", "4e", 0.2447, 0.6376, 0.8251], ["O", "4e", 0.3203, 0.5773, 0.0889], ["O", "4e", 0.3489, 0.0892, 0.7656], ["O", "4e", 0.4917, 0.3155, 0.544]], "relaxed_in": "r²SCAN", "starting_structure": "a measured one from the Crystallography Open Database"}, "values": {"filled_shells": {"K 3p": {"electrons_per_atom": 6.0, "centre_eV": -11.08, "lower_mark_eV": -11.1, "upper_mark_eV": -11.0}, "H 1s": {"electrons_per_atom": 0.4, "centre_eV": -7.83, "lower_mark_eV": -9.8, "upper_mark_eV": -4.3}, "P 3p": {"electrons_per_atom": 1.5, "centre_eV": -5.34, "lower_mark_eV": -8.6, "upper_mark_eV": -1.7}, "O 2p": {"electrons_per_atom": 5.0, "centre_eV": -3.09, "lower_mark_eV": -7.6, "upper_mark_eV": -0.8}}, "shares_within_0.3_eV_of_the_valence_band_top_percent": {"O 2p": 76, "P 3p": 8, "H 1s": 1, "the rest": 16}, "shares_within_0.3_eV_of_the_conduction_band_bottom_percent": {"P 3p": 40, "O 2p": 17, "H 1s": 3, "the rest": 40}, "shares_of_the_highest_filled_state_percent": {"O 2p": 75, "P 3p": 9, "H 1s": 1, "the rest": 16}, "shares_of_the_lowest_empty_state_percent": {"P 3p": 9, "H 1s": 6, "O 2p": 5, "the rest": 80}}, "ground_state": {"method": "r²SCAN", "program": "our DFT code", "energy_above_hull_meV_per_atom": 50, "magnetic_order": "none"}, "notes_on_the_results": {"notes": ["The highest energy at which K 3p holds most of the states is −11.02 eV, and the next band begins 0.70 eV above that.", "The rest of the states lies in shells that aren't named, such as most elements' outer s, or in no orbital, as between the atoms. At the conduction-band bottom it is so large that the named shells are a poor description. Most metals' empty p shells aren't projected on, so their neighbours' counts and shares take in part of that weight."]}, "run_times": {"this_property": ["Our DFT code, r²SCAN single point with density of states (48 atoms, 48 k-points, 280-point k-mesh for the density of states): 80 s on 16 vCPUs (AMD EPYC)."]}}